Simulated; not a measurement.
{"formula": "GaNb4Te4Se4", "space_group": "F-43m", "property": "magnetic ground state among collinear orders", "method": {"name": "r²SCAN+rVV10", "program": "dft", "known_error": "On insulators without a U in our tests, it told rightly whether a magnet has a net moment or is an antiferromagnet in 124 of 135, missed measured ordered moments by 0.4 μB on average, and gave an order to 9 of 22 that really have none. Its competing phases and elements may have used any of our builds. Put on one zero, their energies agreed within 0.13 meV per atom in nine of ten, but about one magnetic run in fifty ended in another state."}, "notes": ["The moments are spins alone, and a site's is that within a sphere whose radius is about 0.4 of its atom's shortest bond.", "The values with spin–orbit coupling rest on a further run, with no atom moved and the spins started along c. All the others leave it out."], "caution": "Some of these results are doubtful; see the notes after them.", "structure": {"cell": {"a": 10.959}, "sites": [["Ga", "4a", 0, 0, 0], ["Nb", "16e", 0.4024, 0.4024, 0.4024], ["Te", "16e", 0.1356, 0.1356, 0.1356], ["Se", "16e", 0.6303, 0.6303, 0.6303]], "relaxed_in": "r²SCAN+rVV10", "starting_structure": "a calculated one, made by putting other elements into a structure from the Materials Project or the Crystallography Open Database and relaxing it with the learned potential PET-OMat"}, "values": {"magnetic_order": "ferromagnetic", "kind_of_order_is_decided_in_this_method": false, "net_moment_μB_per_formula_unit": 1.0, "magnetisation_T": 0.035, "site_moments_μB": {"Nb": [0.23, 0.1]}, "with_spin_orbit": {"sizes_of_spin_moments_μB": {"Nb": {"from": 0.1, "to": 0.23}}, "net_spin_moment_μB_per_formula_unit": 1.0}, "without_it_on_the_same_k_points": {"sizes_of_spin_moments_μB": {"Nb": {"from": 0.1, "to": 0.23}}, "net_spin_moment_μB_per_formula_unit": 1.0}, "list_of_orders": [{"order": "parallel spins", "energy_meV_per_magnetic_atom": 0}, {"order": "spins opposed in all of the Nb–Nb pairs at 4.61 Å and half at 6.71 Å", "energy_meV_per_magnetic_atom": 0.1}, {"order": "spins opposed in none of the Nb–Nb pairs at 4.61 Å and all at 6.71 Å", "energy_meV_per_magnetic_atom": 2.6}]}, "ground_state": {"method": "r²SCAN+rVV10", "program": "dft", "energy_above_hull_meV_per_atom": 0}, "notes_on_the_results": {"notes": ["By their coarse meshes of k-points, the list's energies can be several meV off.", "The magnetic order is undecided, since the lowest states are too close to rank with confidence. One of them has opposed spins and no net moment, and the values are for another.", "No state is clearly lower than this one, of those found from 21 collinear starts. The list's distances and energies, per magnetic atom, are from rougher runs with fewer k-points, on one structure close to the final one. With the two compared states relaxed and with the full k-points, the best other state lies 0.1 meV per magnetic atom lower. That is so slight that parallel spins are shown by convention. In the rougher runs, an opposed order at +0.1 meV per magnetic atom has a gap in r²SCAN+rVV10 that is 0.07 eV wider than parallel spins'. The atoms that count as magnetic here are half of the Nb.", "A distortion to a lower symmetry strains the crystal by up to 1.2% and shifts atoms by up to 0.09 Å, which is averaged out in the structure that is given. Before that averaging, half of Nb has 3 Se at 2.56 Å and half has 3 Se (1 at 2.52 and 2 at 2.55 Å).", "In r²SCAN+rVV10, a gap as narrow as this crystal's is often half the real one, or less."]}}